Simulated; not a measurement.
{"formula": "Fe3TeO8", "space_group": "P2", "property": "lattice thermal conductivity", "of": {"temperature_K": 600}, "method": {"name": "the phonons' Boltzmann equation with three-phonon, four-phonon and isotope scattering but none by spins, and wave-like tunnelling between branches, on forces from r²SCAN+U", "program": "The DFT code, phono3py 4.13 and FourPhonon 1.3, with our own scripts for the force constants", "known_error": "In our test of r²SCAN near 300 K on 44 crystals that are bonded in three dimensions, it lay typically 13% above single crystals' measured values and 50% above polycrystals', and one in ten was off by a factor of 2. None of those was a metal or a magnet, or held hydrogen."}, "notes": ["The crystal is taken as perfectly ordered, and any mixing of its elements on one kind of site, as in a solid solution, would usually lower the conductivity, and greatly if their masses differ widely.", "The conductivity is a mean over directions, for the perfect lattice as it is at 0 K, whether or not that survives to this temperature.", "The force constants were fitted to the forces in 142 randomly displaced supercells, without the long-range forces of Born charges, for which the crystal's gap in r²SCAN+U is too narrow.", "The forces are those of the ferrimagnetic state that was calculated, at 0 K. Heat that the spins carry is left out, and so is their scattering of phonons. That scattering would lower the lattice's part, above all where the spins are disordered. In our test at 300 K, MnF₂, MnO and MnTe, and NiO and Fe₂O₃ with a U, came out at 0.7 to 1.4 times their measured conductivities, but Cr₂O₃ at 3.4 times.", "The strongest bonds set the cubic forces' share, which says little of a loosely held atom.", "The carriers' medians are weighted by the heat that each mode carries, and that of the free path needn't be the product of the other two. These medians follow whichever modes still carry the heat, so more scattering can raise them.", "Branches are counted from the lowest at each wavevector.", "The phonons' mesh has 729 wavevectors, and a listed mode's share of the heat is that of all its equivalent wavevectors together. The modes nearest Γ also stand for the longer waves that the mesh misses, so their shares, and those of the lowest frequencies, depend on the mesh.", "Tunnelling between branches is in the conductivity, and is left out of the shares of the heat and of the medians.", "An element's sites are numbered in the order in which the structure lists them.", "The heat capacity and the diffusivity too are the vibrations' alone.", "Wavevectors q are in the reciprocal axes of the conventional cell.", "The values leave out spin–orbit coupling.", "The remaining notes are on the crystal's structure and ground state.", "In our tests on oxides, the gap in r²SCAN with a U missed measured ones by 0.5 eV on average, and was about as often too wide as too narrow.", "r²SCAN+U can choose the wrong magnetic order, or give one to a crystal that really has none."], "values": {"conductivity_W_per_m_K": 5.3, "conductivity_by_axis_W_per_m_K": {"a": 5.4, "b": 4.4, "c": 6.2}, "isotopically_pure_conductivity_W_per_m_K": 5.4, "conductivity_in_100_nm_grains_W_per_m_K": 4.1, "conductivity_by_axis_within_one_100_nm_grain_W_per_m_K": {"a": 4.1, "b": 3.4, "c": 5.0}, "frequency_below_which_heat_is_carried_in_100_nm_grains_cm-1": {"50%": 99, "90%": 266}, "percent_of_heat_by_the_lowest_three_branches_in_100_nm_grains": 76, "lattice_thermal_diffusivity_mm2_per_s": 1.5, "isochoric_heat_capacity_MJ_per_m3_K": 3.66, "heat_carriers": {"median_free_path_nm": 19, "median_speed_km_per_s": 3.7, "median_lifetime_ps": 4.5, "percent_of_heat_capacity_that_carries_half_the_heat": 0.76}, "frequency_below_which_heat_is_carried_cm-1": {"50%": 83, "90%": 227}, "percent_of_heat_by_frequency_cm-1": {"0 to 50": 22, "50 to 100": 39, "100 to 150": 20, "150 to 200": 6, "200 to 250": 4, "250 to 300": 3, "300 to 350": 2, "over 350": 4}, "percent_of_heat_by_branch": {"1": 26, "2": 28, "3": 29, "4": 2, "5": 2, "6": 1, "7 to 36": 13}, "modes_that_carry_the_most_heat": [{"branch": 3, "at": "q = (1/9, 0, 0)", "equivalent_wavevectors": 2, "frequency_cm-1": 55, "speed_km_per_s": 6.7, "lifetime_ps": 22, "percent_of_heat": 3.9}, {"branch": 3, "at": "q = (0, 0, 1/9)", "equivalent_wavevectors": 2, "frequency_cm-1": 58, "speed_km_per_s": 7.5, "lifetime_ps": 16, "percent_of_heat": 3.3}, {"branch": 3, "at": "q = (0, 1/9, 0)", "equivalent_wavevectors": 2, "frequency_cm-1": 47, "speed_km_per_s": 6.9, "lifetime_ps": 21, "percent_of_heat": 3.1}, {"branch": 1, "at": "q = (1/9, 1/9, 0)", "equivalent_wavevectors": 4, "frequency_cm-1": 33, "speed_km_per_s": 3.2, "lifetime_ps": 37, "percent_of_heat": 2.4}, {"branch": 2, "at": "q = (0, 1/9, 1/9)", "equivalent_wavevectors": 4, "frequency_cm-1": 42, "speed_km_per_s": 4.0, "lifetime_ps": 23, "percent_of_heat": 2.2}, {"branch": 3, "at": "q = (0, 1/9, 1/9)", "equivalent_wavevectors": 4, "frequency_cm-1": 70, "speed_km_per_s": 6.8, "lifetime_ps": 7.8, "percent_of_heat": 2.1}, {"branch": 2, "at": "q = (0, 0, 1/9)", "equivalent_wavevectors": 2, "frequency_cm-1": 32, "speed_km_per_s": 4.2, "lifetime_ps": 25, "percent_of_heat": 1.6}, {"branch": 3, "at": "q = (1/9, 1/9, 0)", "equivalent_wavevectors": 4, "frequency_cm-1": 75, "speed_km_per_s": 6.9, "lifetime_ps": 4.9, "percent_of_heat": 1.4}], "heat_capacity_weighted_anharmonic_linewidth_percent_of_frequency": 2.9, "cubic_forces_at_classical_thermal_displacements_percent_of_harmonic": 20, "four_phonon_percent_of_heat_carrying_phonons_scattering": 5, "tunnelling_percent_of_conductivity": 11}, "structure": {"cell": {"a": 4.554, "b": 5.546, "c": 4.953, "beta": 90.86}, "sites": [["Fe", "1a", 0, 0, 0], ["Fe", "1b", 0, 0.3188, 0.5], ["Fe", "1c", 0.5, 0.4798, 0], ["Te", "1d", 0.5, 0.8096, 0.5], ["O", "2e", 0.2098, 0.275, 0.8165], ["O", "2e", 0.247, 0.0443, 0.334], ["O", "2e", 0.2741, 0.7759, 0.8206], ["O", "2e", 0.269, 0.5507, 0.3315]], "relaxed_in": "r²SCAN+U (U = 2.5 eV on Fe)", "starting_structure": "a calculated one from the Alexandria database"}, "ground_state": {"method": "r²SCAN+U", "program": "dft", "energy_above_hull_meV_per_atom": 71, "magnetic_order": "ferrimagnetic"}, "notes_on_the_results": {"notes": ["The conductivity would be 5% higher without four-phonon scattering, and unchanged in the relaxation-time approximation.", "Our own correction for the longest sound waves, which phono3py's mesh samples poorly, gives 13% of the conductivity.", "The grains' walls are taken to scatter every phonon. The conductivity in grains includes 0.62 W/(m K) of tunnelling, which was calculated again with the walls' scattering added to the modes' widths. The values by axis within one grain include tunnelling.", "Tunnelling isn't calculated again for the mean values without four-phonon scattering and with one isotope of each element, but is held at 0.61 W/(m K).", "By the fitted force constants, the lowest optical mode at Γ is 169 cm⁻¹, moving the atoms mostly along a, with 71% of its kinetic energy on Fe (45% on Fe3 and 14% on Fe2) and 21% on Te; and the lowest mode of the waves that double the cell, at q = (0, 1/2, 0), is 75 cm⁻¹, with 49% of its kinetic energy on Te, 27% on O (11% on O3) and 24% on Fe (13% on Fe1). A mode can be low because its atoms are heavy, so these shares needn't show which atom is held most loosely.", "A separate calculation of its harmonic spectrum, by frozen waves, found no imaginary mode at its own wavevectors."]}, "run_times": {"this_property": ["Drawing of randomly displaced supercells: 2 s on 4 vCPUs (AMD EPYC).", "r²SCAN+U single point, 146 runs (spin-polarised): from 23 s (36 atoms, 50 k-points) to 4.1 min (60 atoms, 48 k-points) on 16 vCPUs, summing to 2.7 h.", "phono3py and FourPhonon, phonon Boltzmann transport with three-phonon scattering and randomly sampled four-phonon processes, after a fit of force constants to given forces (12 atoms, 729 three-phonon q-points): 13 min on 16 vCPUs (AMD EPYC).", "Together these used 47 vCPU-hours."]}}